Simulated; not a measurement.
{"what": "Modifying a surface, as before an etch: added HF, on GaN(0001), with OH on three in four of the top Ga atoms and H₂O on the rest", "coverage": "1 HF molecule in the cell, which is 1.0 per nm², or 1/12 for each (1×1) cell of the unreconstructed face", "series": "The coverage changes, through 1, 2, 4, 6 and 8 in the cell.", "method": "Plane-wave PAW DFT in our DFT code, with a smooth cutoff centred on 570 eV, a Γ-centred 2×2 mesh, a dipole correction, and Gaussian smearing of 0.02 eV, extrapolated to zero. Slabs and gases were relaxed in r²SCAN+rVV10. RPBE, rev-vdW-DF2 and HSE06 are single points on the r²SCAN+rVV10 structures and lattice, and of those only rev-vdW-DF2 has dispersion. The cell keeps the untreated lattice, so a modified layer can be strained. Energies have no zero-point, thermal or spin–orbit terms, and none is a barrier. Each slab's energy had a search for lower electronic states, spin-polarised ones included (a lighter one in HSE06). Each gas is the lowest of a few shapes, in each functional's own lowest spin, which needn't be the measured ground state.", "starting_surface": "Ga₄₈H₂₄N₄₈O₁₂, over 104.9 Å². The slab was cut from the bulk crystal, with 4 bilayers, and H on three in four of the back's N atoms, which fills its bands. The lowest 2 bilayers and those H are held. The top's arrangement is the lowest in DFT of several that annealing with the learned potential PET-MAD-S proposed. The slab is undoped, so the field of the crystal's spontaneous polarisation isn't screened by carriers.", "search": "Basin hopping with short anneals, on the learned potentials PET-MAD-XS and PET-MAD-S (1.6), which have no spin, tried 3,554 structures, with the added atoms on the surface, in its bonds and beneath it. The lowest structures at a neighbouring coverage (after a further search) and with other added elements were also tried here, first on a learned potential. The structure shown was missed by this coverage's own search, and found by a further search from a neighbouring coverage's lowest. The surface's own atoms could move, but none was added or lost. A structure didn't count if a molecule had come off (but for a hydride that hydrogen bonds hold), if two like added atoms had bonded, if one lay among the held atoms, or if it stood over 6 Å above the starting top. DFT calculated 20 of them and relaxed 17, with PET-MAD-S choosing the optimiser's steps. The lowest in this cell needn't be the real surface's form, nor one that it can reach.", "known_errors": "This surface's values haven't been checked against measurements. On elemental metals, r²SCAN+rVV10 overbound 14 measured adatoms by a mean 12% of their bonds (0.41 eV), and RPBE erred by 5%. Against nine measured enthalpies of reactions among main-group gases, the bare electronic energies were off by a mean 2% (0.16 eV) in r²SCAN+rVV10, 8% in RPBE, 5% in rev-vdW-DF2 and 2% in HSE06. Against four of tungsten's fluorides, which also lack spin–orbit coupling, r²SCAN+rVV10 overbound by a mean 7% (0.9 eV). Removal energies haven't been checked against measurements, and aren't etch rates. They can jump by several eV between coverages, with how well the hole heals. Of about 1,600 whose remaining atoms another calculation also reached, a fifth were over 10% lower with the rest in its lowest known form. RPBE's removal energies can be far below the others'. In one test each on Si, TiN and HfO₂, relaxing the slabs in RPBE at its own volume raised them by 1, 5 and 19% (up to 0.65 eV), which closed under a fifth of that difference. A second search, twice as hard and from another seed, ended over 0.05 eV a cell above or below the first in 3 of 78 plain overlayers, and in 33 of 76 rebuilt layers. Those 33 differed by a median 3% of the mean reaction energy (0.04 eV), and four by over 10%. On the same structures and one k-point, VASP differed from our DFT code by a mean 0.7% in both 173 reaction energies (0.01 eV) and 100 removal energies (0.03 eV). Lower structures can still have been missed. A rebuilt layer's shift of levels depends on the structure that its search ended in, which all the methods share. In 76 such layers a second search moved it by a mean 22% (0.24 eV) in r²SCAN+rVV10, and by up to 2 eV, with a change of sign. It moved 78 plain overlayers' shifts by a mean 4%, and seven of those by 0.05 to 0.5 eV.", "lowest_structure_in_r²SCAN+rVV10": "Back bonds broken in the cell: 8. Added atoms that lie beneath a neighbour, other than H on N, O or a halogen: 0. Atoms other than H, N, O, S and halogens that lie over 1.2 Å from the starting places that they best match: 2 Ga (up to 5.8 Å; 2 lifted by over 1.5 Å, and at most 2.8). Still whole: 0 of the 1 HF. New bonds among the surface's own atoms: 1 Ga–N. New bonds to the starting surface's terminal groups aren't counted, though those can take part. The starting surface had 3 H₂O more. Formed, and still on the surface: 1 NH₃ (1 bonded to an atom of the surface).", "reaction_energies_eV (negative is downhill)": [{"reaction": "HF(g) → HF(surface, split or whole)", "methods_on_its_sign": "they agree"}], "taking_off_an_atom": {"about": "The energy to take one atom of the surface into the gas, alone or with ligands from within 5 Å. PET-MAD-S ranked up to 12 unlike atoms that have enough within that reach, mostly with only their own and the nearest others, and DFT relaxed what the easiest of those left behind. That had no further search, so each value is an upper bound on its reaction's energy in this cell. A lone atom was taken from a modified site. Bonds and moves are net changes, since a like atom can drop into the hole. Only these products were tried.", "from_this_surface": [{"leaves_as": "NH₃(g)", "its_unpaired_electrons_in_r²SCAN+rVV10": 0, "energy_eV": {"RPBE": 0.68, "rev-vdW-DF2": 1.12, "HSE06": 0.99}, "methods_on_the_sign": "they agree", "bonds_cut": {"Ga–N": 1}, "its_ligands": "It had 3 of its 3 ligands already.", "atoms_tried": 1, "largest_move_of_the_rest_Å": 1.64}]}, "the_modified_layer": {"about": "All in r²SCAN+rVV10, as means over each group. For the surface's own atoms, two numbers are the values before and after the modification. Bonds are judged by distance. A back bond joins two of the starting surface's atoms, other than H and terminal groups, and counts as broken once it's 25% longer or another atom has gone into it. ICOHP (more negative for a stronger covalent bond, and not a bond energy) and the bond order ICOBI come from our DFT code's own, still provisional projection, and compare only between bonds of the same elements. Bader's charges are left out where their basins are in doubt. Löwdin's depend on the projection, and show only trends. The starting surface already has atoms like the added ones, so which count as added, here and in the structure, goes only by matching their places, and differs from the net change. That also counts any contact that has only slipped across our limit for a bond, with hardly a move.", "added_atoms": [{"atoms": "1 F, bonded to 1 Ga", "height_over_those_Å": 1.77, "Bader_charge_e": -0.76, "Löwdin_charge_e": -0.52, "F–Ga": {"length_Å": 1.78, "ICOHP_eV": -6.84, "ICOBI": 0.63}}, {"atoms": "1 H, bonded to 1 N", "height_over_those_Å": 0.36, "Bader_charge_e": 0.38, "Löwdin_charge_e": 0.3, "H–N": {"length_Å": 1.021, "ICOHP_eV": -9.25, "ICOBI": 0.85}}], "net_change_in_the_count_of_H_atoms, by_their_bonds_to_atoms_other_than_H": {"H on N": 7, "H on O": -6}, "lowest_and_highest_added_atom_over_the_starting_top_Å": [-2.67, -0.64], "mean_distance_to_the_nearest_like_added_atom_Å": {"H": 11.01, "F": 11.01}, "the_surface's_atoms": [{"atoms": "1 Ga, bonded to 1 F of the added atoms", "rise_Å": -0.08, "Bader_charge_e": [1.74, 1.85], "change_of_Löwdin_charge_e": 0.13, "back_bonds_an_atom": {"before": 3.0, "kept": 2.0, "broken": 1.0}, "kept_back_bonds": {"to": "N", "length_Å": [1.951, 1.954], "ICOHP_eV": [-5.57, -5.33], "ICOBI": [0.647, 0.619]}}, {"atoms": "1 N, bonded to 1 H of the added atoms", "rise_Å": -0.03, "Bader_charge_e": [-1.66, -1.49], "change_of_Löwdin_charge_e": 0.03, "back_bonds_an_atom": {"before": 4.0, "kept": 3.0, "broken": 1.0}, "kept_back_bonds": {"to": "Ga", "length_Å": [1.937, 1.943], "ICOHP_eV": [-5.79, -5.6], "ICOBI": [0.674, 0.641]}}], "broken_back_bonds_in_the_cell": 8}, "levels_eV": {"about": "The edges are the highest filled and lowest empty levels on the mesh, from the vacuum over the top face. The whole slab's are often states of its untreated back, so the upper half's take only levels with a third or more of their weight above about the starting slab's middle, and can jump by 1 eV or more as a level crosses that share. They are a thin slab's, which may be surface states, and aren't the bulk's ionisation energy or electron affinity.", "edges": {"r²SCAN+rVV10": {"before": {"whole_slab": [-6.54, -3.9], "upper_half": [-6.54, -3.06]}, "after": {"whole_slab": [-7.11, -4.41], "upper_half": [-7.11, -3.53]}}, "HSE06": {"before": {"whole_slab": [-7.14, -3.73], "upper_half": [-7.14, -2.93]}, "after": {"whole_slab": [-7.76, -4.26], "upper_half": [-7.76, -3.42]}}}, "rise_of_the_vacuum_level_over_the_held_atoms'_potential": {"RPBE": 0.5, "rev-vdW-DF2": 0.5, "HSE06": 0.55}}, "other_structures": {"others_that_r²SCAN+rVV10_relaxed_to_within_0.01_to_0.2_eV_a_cell": 3, "some_with_other_sites_or_bonds (which needn't be the next lowest)": [{"r²SCAN+rVV10_energy_above_this_one_eV_a_cell": 0.8, "added_atoms": "1 F bonded to 1 Ga; 1 H bonded to 1 O. Broken bonds of the surface's own: 0."}, {"r²SCAN+rVV10_energy_above_this_one_eV_a_cell": 1.01, "added_atoms": "1 F bonded to 3 Ga; 1 H bonded to 1 O. Broken bonds of the surface's own: 0."}, {"r²SCAN+rVV10_energy_above_this_one_eV_a_cell": 1.34, "added_atoms": "1 F bonded to 1 Ga; 1 H bonded to 1 O. Broken bonds of the surface's own: 3."}]}, "structure": {"about": "Relaxed in r²SCAN+rVV10, in Cartesian Å, and without its 57 deepest atoms.", "cell": [[11.006, 0.0, 0.0], [-5.503, 9.531, 0.0], [0.0, 0.0, 31.0]], "added": ["F -1.16 4.82 13.09", "H -1.53 8.72 11.06"], "others": ["H 0.22 0.26 16.03", "H 3.35 7.34 16.00", "O 2.96 9.33 15.77", "O 3.88 6.56 15.75", "H 5.49 8.21 15.65", "H 2.02 9.46 15.63", "N 5.60 9.15 15.25", "H -4.58 9.19 14.62", "Ga 3.87 9.45 14.20", "Ga 3.77 6.25 14.00", "H 7.77 3.50 13.71", "H 4.92 2.18 13.66", "H 2.42 2.87 13.63", "H -0.04 1.86 13.55", "H 2.83 0.40 13.50", "H 1.62 5.18 13.47", "H 7.43 1.27 13.38", "O 1.96 6.08 13.25", "O -3.51 9.50 13.24", "O 4.65 4.91 13.23", "O 1.63 3.25 13.22", "O 4.37 1.53 13.21", "O 10.16 1.42 13.21", "O 7.21 2.90 13.20", "O 7.66 0.31 13.20", "O 4.19 7.91 13.16", "Ga 4.59 4.76 11.44", "Ga 1.82 0.07 11.44", "Ga 4.59 1.61 11.41", "Ga 7.35 3.13 11.39", "Ga 1.83 3.19 11.39", "Ga 7.38 0.04 11.38", "Ga 1.88 6.28 11.37", "Ga 4.53 7.93 11.34", "Ga -0.91 1.60 11.33", "Ga -0.98 4.83 11.32", "H 0.08 7.84 11.13", "H -4.06 7.28 11.12", "H 6.96 5.45 11.07", "N 1.04 7.93 10.79", "N -4.63 8.04 10.75", "N 3.66 3.19 10.74", "N 0.89 4.77 10.73", "N 9.17 3.18 10.73", "N 6.40 1.57 10.73", "N 0.91 1.61 10.73", "N 6.40 4.67 10.72", "N 3.61 0.07 10.70", "N 3.68 6.34 10.70", "N 9.19 0.01 10.69", "O -1.80 6.31 10.63", "Ga -1.83 6.35 8.81", "Ga 3.67 3.18 8.80", "Ga 0.92 7.94 8.80", "Ga 0.91 4.76 8.79", "Ga 0.92 1.60 8.79", "Ga 6.41 1.58 8.79", "Ga -4.58 7.95 8.79", "Ga 9.17 3.18 8.78", "Ga 6.43 4.77 8.78", "Ga 3.67 6.34 8.77", "Ga 3.67 0.00 8.77", "Ga 9.18 0.00 8.76", "N -0.91 7.94 8.15", "N -3.67 6.36 8.15", "N 1.83 9.52 8.15", "N 1.83 6.36 8.14", "N 4.59 7.94 8.14", "N 1.84 3.18 8.14", "N 4.58 1.59 8.14", "N 1.83 0.00 8.14", "N 7.33 3.17 8.14", "N -0.92 4.76 8.13", "N 4.60 4.76 8.13", "N -0.91 1.59 8.13"]}, "run_times": ["r²SCAN+rVV10 relaxation of the starting surface in our DFT code, with other functionals' single points (132 atoms): 542 s on 16 vCPUs (AMD EPYC).", "r²SCAN+rVV10 relaxations of a gas in our DFT code, with other functionals' single points, 2 runs (2 to 4 atoms): 56 to 1,851 s each on 8 vCPUs (AMD EPYC).", "relaxations with the treatment undone, on the learned potential PET-MAD-S (1.6): 71 s on 16 vCPUs (Intel Xeon 6975P-C).", "HSE06 single points in our DFT code, from r²SCAN+rVV10's states (132 atoms): 793 s on 32 vCPUs (AMD EPYC).", "basin hopping on the learned potentials PET-MAD-XS and PET-MAD-S (1.6), 3 runs (134 atoms): 1,368 to 3,647 s each on 16 vCPUs (AMD EPYC, Intel Xeon).", "r²SCAN+rVV10 relaxations of a coverage's candidates in our DFT code, with other functionals' single points, 2 runs (134 atoms): 1,192 to 4,589 s each on 16 vCPUs (AMD EPYC 9755, Intel Xeon 6975P-C).", "relaxations with a learned potential, and not DFT, 3 runs (134 atoms): 1 to 4 s each on one shared H100.", "r²SCAN+rVV10 relaxations of the surfaces that products leave behind, in our DFT code, with other functionals' single points (130 atoms): 921 s on 16 vCPUs (AMD EPYC 9755).", "HSE06 single points in our DFT code, from r²SCAN+rVV10's states (134 atoms): 73 s on one H100."]}